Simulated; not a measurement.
{"formula": "La2PdAu3", "space_group": "Pmm2", "property": "optical response and colour of a metal", "method": {"name": "r²SCAN", "program": "dft", "known_error": "In our tests on 21 metals, its reflectance near 633 nm missed the measured one by 4 percentage points in the median, but by 19 to 28 in copper, TiN and AuAl₂, and in an earlier test by 38 in VN."}, "notes": ["The spectrum is that of independent particles, without local fields or spin–orbit coupling. The free electrons' damping isn't calculated, but taken as 0.1 eV. The transitions between bands are smeared by 0.1 eV, and their lifetimes, which would smooth peaks and dips, are left out.", "A reflectance is a flat surface's at normal incidence, and the colour is that of its mirror reflection in daylight. They and ε are means over polarisations. The film is free-standing and has that mean ε, and the sunlight is AM1.5G. The sphere is far smaller than the wavelength, and a value for a range is a mean over photon energy. The dip is the lowest clear local minimum from 390 to 750 nm, and its place is only rough.", "r²SCAN puts the filled d bands of Au too high, so any transitions from them begin too low, in a true metal by some tenths of an eV. r²SCAN misplaces the f levels of La, so the transitions from or to them are unreliable.", "The lowest plasmon is taken as the first energy at which ε₁ rises through zero with an ε₂ under 2, or under 5 if that zero is sharp. The strongest peak of energy loss can lie far higher. Over 8 eV ε₁ often grazes zero, so the plasmon can be many eV wide, and another zero could have counted. Its energy hasn't been tested against measurement."], "values": {"unscreened_plasma_energy_of_free_electrons_eV": 4.41, "least_unscreened_plasma_energy_over_polarisations_eV": 3.9, "polarisation_of_plasmon_and_onset": "along c", "lowest_plasmon_eV": 10.65, "interband_onset_eV": null, "reflectance_percent": {"450 nm": 44, "550 nm": 36, "633 nm": 48, "650 nm": 52}, "permittivity_at_633_nm": {"ε1": -2.9, "ε2": 8.1}, "dip_in_reflectance": {"wavelength_nm": 550, "reflectance_percent": 35}, "interband_ε2": {"0.5 eV": 42, "0.75 eV": 34, "1 eV": 27, "1.25 eV": 21, "1.5 eV": 17, "2 eV": 7.6, "3 eV": 9.7, "5 eV": 7.1}, "plasmonic_quality_−ε1/ε2_at_633_nm": 0.36, "colour_CIELAB": {"L*": 68, "a*": 9, "b*": -5, "C*": 10}, "sunlight_absorbed_by_an_opaque_piece_percent": 44, "daylight_through_a_10_nm_film_percent": 44, "width_of_hyperbolic_range_eV": 0.0, "absorption_of_a_small_sphere_in_water_um2_per_um3": {"400 to 700 nm": 22, "700 to 1350 nm": 7.3}, "mean_interband_ε2_from_800_to_2500_nm": 27}, "structure": {"cell": {"a": 3.771, "b": 4.438, "c": 8.616}, "sites": [["La", "1a", 0, 0, 0], ["La", "1b", 0, 0.5, 0.4814], ["Pd", "1c", 0.5, 0, 0.3394], ["Au", "1c", 0.5, 0, 0.6509], ["Au", "1d", 0.5, 0.5, 0.1579], ["Au", "1d", 0.5, 0.5, 0.8367]], "relaxed_in": "r²SCAN", "starting_structure": "a calculated one from the Alexandria database"}, "ground_state": {"method": "r²SCAN", "program": "dft", "energy_above_hull_meV_per_atom": 22, "magnetic_order": "none"}, "notes_on_the_results": {"notes": ["The free electrons' plasma energy is 4.41 eV (3.9 along a, 4.5 along b and 4.8 along c). The plasmon is given for light polarised along c, where the crystal conducts best. That polarisation's ε₁ first rises through zero at 2.06 eV, but with an ε₂ of 7.1 that is too damped to count as a plasmon. The lowest zero that is sharp, or has little loss, is the plasmon at 10.65 eV.", "Up to 8 eV, the mean ε₂ of the transitions between bands has a local peak of 12 at 2.6 eV. For light polarised along c, the ε₂ of the transitions between bands is already over 1 at 0.3 eV, the lowest energy that is looked at, so no onset is given. A clear window, in which it stays under 1 just above the plasmon, is looked for only where the plasmon lies under 5 eV.", "At 633 nm, by axis, ε is −0.29 + 8.4i along a, −6.2 + 8.6i along b and −2.3 + 7.4i along c. Depending on the polarisation, it reflects 40% along a, 59% along b and 45% along c, a contrast of 19 points.", "Between 0.5 and 5 eV, a small sphere of it in water absorbs with its most prominent peak at 2.04 eV, where its cross-section for each volume is 25 μm² per μm³ and ε is −4.0 + 7.5i for the polarisation that absorbs most. By 5 eV that cross-section has risen further, to 60. The sphere's plasmon needs ε₁ near −3.5 and a small ε₂.", "From 4.01 eV to 5.31 eV, ε₁ is negative for one polarisation and positive for another, and that is the widest of several such stretches. But to count as hyperbolic it has to be larger in size than ε₂ in both, and no such range is 0.05 eV wide. Within that stretch it comes nearest at 4.17 eV, where ε is 1.4 + 9.1i along a, −1.8 + 11i along b and 0.02 + 7.9i along c."]}, "run_times": {"this_property": ["r²SCAN single point with independent-particle optics (6 atoms, 432 k-points, 216-point k-mesh for the optics, 121 bands, k·p interpolation between the k-points): 2.1 min on 4 vCPUs (AMD EPYC)."]}}